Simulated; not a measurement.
{"formula": "BaCu2Sb2", "space_group": "P4/nmm", "property": "relaxed structure and formation energy", "method": {"name": "r²SCAN", "program": "dft", "known_error": "On compounds other than oxides and halides in our tests, it missed measured formation enthalpies by 0.06 eV per atom and volumes by 1.6% on average."}, "notes": ["A learned potential took the relaxation's first steps, and DFT finished it. No distortion of lower symmetry was looked for, except any that an order of spins or orbitals brings, so the crystal may be unstable against one.", "The values with spin–orbit coupling rest on a further run, with no atom moved. All the others leave it out.", "The hull is built from a list of measured and predicted phases of these elements, in the same method. Most of those were relaxed by a learned potential and then loosely by DFT, which in a few left the potential's cell as it was.", "In our tests the cohesive energies of 22 transition metals missed by 0.4 eV per atom on average, and a compound carries its elements' errors in proportion.", "The states at the Fermi level are averaged over about 0.1 eV.", "A label such as Cu1 counts that element's sites, in the structure's order.", "The formation energy is relative to bcc Ba, fcc Cu and rhombohedral Sb."], "structure": {"origin_choice": 2, "cell": {"a": 4.695, "c": 10.714}, "sites": [["Ba", "2c", 0.25, 0.25, 0.239], ["Cu", "2a", 0.75, 0.25, 0], ["Cu", "2c", 0.25, 0.25, 0.6265], ["Sb", "2b", 0.75, 0.25, 0.5], ["Sb", "2c", 0.25, 0.25, 0.8745]], "relaxed_in": "r²SCAN", "before_relaxation": {"source": "a calculated one from the Materials Project", "space_group": "P4/nmm", "origin_choice": 2, "cell": {"a": 4.69, "c": 10.778}, "sites": [["Ba", "2c", 0.25, 0.25, 0.2383], ["Cu", "2a", 0.75, 0.25, 0], ["Cu", "2c", 0.25, 0.25, 0.6287], ["Sb", "2b", 0.75, 0.25, 0.5], ["Sb", "2c", 0.25, 0.25, 0.8751]]}}, "values": {"formation_energy_eV_per_atom": -0.546, "energy_above_hull_meV_per_atom": 0, "cohesive_energy_eV_per_atom": 3.53, "band_gap_eV": 0.0, "states_at_fermi_level_per_eV_per_atom": 0.32, "unenhanced_sommerfeld_coefficient_mJ_per_K2_per_mol_of_atoms": 0.75, "density_g_per_cm3": 7.14, "volume_Å3_per_atom": 23.62, "magnetic_order": "none", "formation_energy_with_spin_orbit_eV_per_atom": -0.546, "band_gap_with_spin_orbit_eV": 0.0, "states_at_fermi_level_with_spin_orbit_per_eV_per_atom": 0.32, "dimensions_of_bonding": 3, "is_polar": false, "nearest_neighbours_Å": {"Cu–Sb": 2.66, "Ba–Cu": 3.47}, "neighbours": {"Ba": "8 Cu (4 at 3.47 and 4 at 3.62 Å) and 8 Sb (4 at 3.54 and 4 at 3.65 Å) [1 more Sb at 3.91 Å]", "Cu1": "4 Sb at 2.71 Å, 4 Cu at 3.32 Å and 4 Ba at 3.47 Å", "Cu2": "5 Sb (1 at 2.66 and 4 at 2.71 Å) and 4 Ba at 3.62 Å", "Sb1": "4 Cu at 2.71 Å, 4 Sb at 3.32 Å and 4 Ba at 3.65 Å [distorted cuboctahedron]", "Sb2": "5 Cu (1 at 2.66 and 4 at 2.71 Å) and 4 Ba at 3.54 Å [1 more Ba at 3.91 Å]"}, "lowest_mixture_of_other_formulas": [{"formula": "BaSb2", "space_group": "P2_1/m", "share_of_atoms": 0.6, "formation_energy_eV_per_atom": -0.895, "structure_is_from": "the Materials Project"}, {"formula": "Cu", "share_of_atoms": 0.4}], "energy_above_that_mixture_meV_per_atom": -9}, "notes_on_the_results": {"notes": ["Another structure of this formula, one built by analogy with a form of BaNi₂As₂, in space group C2/m, lies 3 meV per atom below the crystal, which counts as a tie, and its volume is about 2% larger.", "The relaxed crystal is itself among the listed phases, one from the Materials Project, and the Materials Project or the COD lists a sample in its space group.", "No lower state came from starting with parallel spins."]}, "run_times": {"relaxation_and_ground_state": ["r²SCAN single point, 5 runs (10 atoms): from 15 s (128 k-points, light settings) to 45 s (128 k-points, spin-polarised, light settings) on 4 vCPUs (Intel Xeon), summing to 2.6 min.", "r²SCAN relaxation (10 atoms, 192 k-points, 6 steps): 45 s on 16 vCPUs (AMD EPYC).", "r²SCAN single point with band energies (10 atoms, 196 k-points, bands at 111 k-points): 16 s on 16 vCPUs (Intel Xeon).", "r²SCAN single point with density of states (10 atoms, 72 k-points, 576-point k-mesh for the density of states): 30 s on 4 vCPUs (Intel Xeon).", "r²SCAN+SOC single point with density of states (10 atoms, 72 k-points, 576-point k-mesh for the density of states): 90 s on 16 vCPUs (AMD EPYC).", "Together these used 53 vCPU-minutes."]}}